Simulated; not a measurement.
{"formula": "BaIr2Sn2", "space_group": "I4/mmm", "property": "Bader charges", "method": {"name": "r²SCAN, with Bader's analysis of the density", "program": "our DFT code", "known_error": "In our tests on over 100 crystals, our DFT code's and VASP's mean charges of an element differed by 0.01 e in the median, and by about 0.3 e at most, in perchlorates, where our DFT code's match a calculation with all the electrons."}, "notes": ["A Bader charge is not an oxidation state: in a salt it's usually smaller, and in an alloy it also counts how the atoms share the space.", "Our own script averages the atoms' charges, and gives any maximum of the density on a bond between two like atoms of a non-metal or metalloid to those atoms.", "Electrons between the atoms, as in an electride, count as an atom's unless the density has a maximum there.", "The values leave out spin–orbit coupling."], "caution": "The crystal's structure or ground state is in some doubt; see the notes after the results.", "structure": {"cell": {"a": 4.471, "c": 12.03}, "sites": [["Ba", "2a", 0, 0, 0], ["Ir", "4d", 0, 0.5, 0.25], ["Sn", "4e", 0, 0, 0.3636]], "relaxed_in": "r²SCAN", "starting_structure": "a calculated one from the Alexandria database"}, "values": {"mean_charges_e": {"Ba": 1.29, "Ir": -0.93, "Sn": 0.29}, "mean_basin_volumes_Å3": {"Ba": 26.0, "Ir": 24.5, "Sn": 22.7}}, "ground_state": {"method": "r²SCAN", "program": "our DFT code", "energy_above_hull_meV_per_atom": 27, "magnetic_order": "none"}, "notes_on_the_results": {"notes": ["The remaining notes are on the crystal's structure and ground state.", "Another structure of this formula, one from OQMD in space group P4/nmm, lies 13 meV per atom below the crystal."]}, "run_times": {"this_property": ["Our DFT code, r²SCAN single point with Bader charges (5 atoms, 864 k-points): 17 s on 4 vCPUs (AMD EPYC)."]}}